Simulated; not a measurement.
{"formula": "Cs4CaNi3F12", "space_group": "R-3m", "property": "lattice thermal conductivity", "of": {"temperature_K": 300}, "method": {"name": "the phonons' Boltzmann equation with three-phonon, four-phonon and isotope scattering but none by spins, and wave-like tunnelling between branches, on forces from r²SCAN+U", "program": "The DFT code, phono3py 4.13 and FourPhonon 1.3, with our own scripts for the force constants", "known_error": "In our test of r²SCAN near 300 K on 44 crystals that are bonded in three dimensions, it lay typically 13% above single crystals' measured values and 50% above polycrystals', and one in ten was off by a factor of 2. None of those was a metal or a magnet, or held hydrogen."}, "notes": ["The crystal is taken as perfectly ordered, and any mixing of its elements on one kind of site, as in a solid solution, would usually lower the conductivity, and greatly if their masses differ widely.", "The conductivity is a mean over directions, for the perfect lattice as it is at 0 K, whether or not that survives to this temperature.", "The force constants were fitted to the forces in 70 randomly displaced supercells, with Born charges found by perturbation theory with PBEsol+U, on the crystal as relaxed in that, with a U of 6.2 eV on Ni.", "The forces are those of the ferromagnetic state that was calculated, at 0 K. Heat that the spins carry is left out, and so is their scattering of phonons. That scattering would lower the lattice's part, above all where the spins are disordered. In our test at 300 K, MnF₂, MnO and MnTe, and NiO and Fe₂O₃ with a U, came out at 0.7 to 1.4 times their measured conductivities, but Cr₂O₃ at 3.4 times.", "The strongest bonds set the cubic forces' share, which says little of a loosely held atom.", "The carriers' medians are weighted by the heat that each mode carries, and that of the free path needn't be the product of the other two. These medians follow whichever modes still carry the heat, so more scattering can raise them.", "Branches are counted from the lowest at each wavevector.", "The phonons' mesh has 441 wavevectors, and a listed mode's share of the heat is that of all its equivalent wavevectors together. The modes nearest Γ also stand for the longer waves that the mesh misses, so their shares, and those of the lowest frequencies, depend on the mesh.", "Tunnelling between branches is in the conductivity, and is left out of the shares of the heat and of the medians.", "An element's sites are numbered in the order in which the structure lists them.", "The heat capacity and the diffusivity too are the vibrations' alone.", "Wavevectors q are in the reciprocal axes of the conventional cell.", "The remaining notes are on the crystal's structure and ground state.", "In our tests on five chlorides and bromides, the gap in r²SCAN with a U was up to 1.5 eV too narrow. We have tested no fluoride, whose gap may be several eV too narrow.", "r²SCAN+U can choose the wrong magnetic order, or give one to a crystal that really has none."], "caution": "The crystal's structure or ground state is in some doubt; see the notes after the results.", "structure": {"cell": {"a": 6.222, "c": 30.075}, "sites": [["Cs", "6c", 0, 0, 0.1307], ["Cs", "6c", 0, 0, 0.285], ["Ca", "3a", 0, 0, 0], ["Ni", "3b", 0, 0, 0.5], ["Ni", "6c", 0, 0, 0.4102], ["F", "18h", 0.1414, 0.8586, 0.4564], ["F", "18h", 0.1583, 0.8417, 0.6248]], "relaxed_in": "r²SCAN+U (U = 2.4 eV on Ni)", "starting_structure": "a calculated one from the Materials Cloud three-dimensional crystals database, as copied in the data set Massive Atomic Diversity"}, "values": {"conductivity_W_per_m_K": 1.9, "conductivity_by_axis_W_per_m_K": {"a": 1.6, "b": 1.6, "c": 2.3}, "isotopically_pure_conductivity_W_per_m_K": 1.9, "conductivity_in_100_nm_grains_W_per_m_K": 1.5, "conductivity_by_axis_within_one_100_nm_grain_W_per_m_K": {"a": 1.3, "b": 1.3, "c": 1.9}, "frequency_below_which_heat_is_carried_in_100_nm_grains_cm-1": {"50%": 46, "90%": 245}, "percent_of_heat_by_the_lowest_three_branches_in_100_nm_grains": 57, "lattice_thermal_diffusivity_mm2_per_s": 0.84, "isochoric_heat_capacity_MJ_per_m3_K": 2.21, "heat_carriers": {"median_free_path_nm": 18, "median_speed_km_per_s": 2.0, "median_lifetime_ps": 8.5, "percent_of_heat_capacity_that_carries_half_the_heat": 0.71}, "frequency_below_which_heat_is_carried_cm-1": {"50%": 38, "90%": 229}, "percent_of_heat_by_frequency_cm-1": {"0 to 50": 64, "50 to 100": 14, "100 to 150": 4, "150 to 200": 4, "200 to 250": 7, "250 to 300": 5, "over 300": 2}, "percent_of_heat_by_branch": {"1": 21, "2": 23, "3": 23, "4": 2, "5": 3, "6": 1, "7 to 60": 28}, "modes_that_carry_the_most_heat": [{"branch": 3, "at": "q = (1/7, 0, 0)", "equivalent_wavevectors": 6, "frequency_cm-1": 35, "speed_km_per_s": 3.7, "lifetime_ps": 15, "percent_of_heat": 5.1}, {"branch": 3, "at": "q = (0, 0, 1/3)", "equivalent_wavevectors": 2, "frequency_cm-1": 17, "speed_km_per_s": 4.4, "lifetime_ps": 90, "percent_of_heat": 4.8}, {"branch": 3, "at": "q = (0, 1/7, 1/3)", "equivalent_wavevectors": 6, "frequency_cm-1": 39, "speed_km_per_s": 3.7, "lifetime_ps": 12, "percent_of_heat": 3.3}, {"branch": 3, "at": "q = (1/7, 0, 1/3)", "equivalent_wavevectors": 6, "frequency_cm-1": 38, "speed_km_per_s": 3.7, "lifetime_ps": 12, "percent_of_heat": 3.2}, {"branch": 2, "at": "q = (1/7, 0, 0)", "equivalent_wavevectors": 6, "frequency_cm-1": 20, "speed_km_per_s": 2.2, "lifetime_ps": 28, "percent_of_heat": 3.1}, {"branch": 2, "at": "q = (0, 1/7, 1/3)", "equivalent_wavevectors": 6, "frequency_cm-1": 21, "speed_km_per_s": 2.2, "lifetime_ps": 28, "percent_of_heat": 2.8}, {"branch": 1, "at": "q = (1/7, 0, 0)", "equivalent_wavevectors": 6, "frequency_cm-1": 19, "speed_km_per_s": 2.2, "lifetime_ps": 24, "percent_of_heat": 2.8}, {"branch": 2, "at": "q = (1/7, 0, 1/3)", "equivalent_wavevectors": 6, "frequency_cm-1": 22, "speed_km_per_s": 2.2, "lifetime_ps": 26, "percent_of_heat": 2.7}], "heat_capacity_weighted_anharmonic_linewidth_percent_of_frequency": 3.1, "cubic_forces_at_classical_thermal_displacements_percent_of_harmonic": 26, "four_phonon_percent_of_heat_carrying_phonons_scattering": 10, "tunnelling_percent_of_conductivity": 18}, "ground_state": {"method": "r²SCAN+U", "program": "dft", "energy_above_hull_meV_per_atom": 0, "magnetic_order": "ferromagnetic", "kind_of_order_is_decided_in_this_method": false}, "notes_on_the_results": {"notes": ["The conductivity would be 10% higher without four-phonon scattering, and unchanged in the relaxation-time approximation.", "Our own correction for the longest sound waves, which phono3py's mesh samples poorly, gives 9% of the conductivity.", "The grains' walls are taken to scatter every phonon. The conductivity in grains includes 0.34 W/(m K) of tunnelling, which was calculated again with the walls' scattering added to the modes' widths. The values by axis within one grain include tunnelling.", "Tunnelling isn't calculated again for the mean values without four-phonon scattering and with one isotope of each element, but is held at 0.34 W/(m K).", "By the fitted force constants, the lowest optical mode at Γ is 62 cm⁻¹, moving the atoms mostly perpendicular to c, with 85% of its kinetic energy on Cs (53% on Cs1 and 32% on Cs2); and the lowest mode of the waves that double the cell, at q = (0, 0, 3/2), is 34 cm⁻¹, moving the atoms mostly perpendicular to c, with 54% of its kinetic energy on Cs (48% on Cs2), 25% on F (20% on F2) and 14% on Ni (14% on Ni2). Under 40 cm⁻¹ the fit can be off by tens of cm⁻¹, and can hide a weak instability. A mode can be low because its atoms are heavy, so these shares needn't show which atom is held most loosely.", "A separate calculation of its harmonic spectrum, by frozen waves, found no imaginary mode at its own wavevectors.", "The remaining notes are on the crystal's structure and ground state.", "The magnetic order is undecided, since the lowest states are too close to rank with confidence."]}, "run_times": {"this_property": ["Drawing of randomly displaced supercells: 2 s on 4 vCPUs (AMD EPYC).", "r²SCAN+U single point, 74 runs (spin-polarised): from 10 s (60 atoms, 2 k-points) to 55 s (100 atoms, 6 k-points) on 16 vCPUs (AMD EPYC), summing to 35 min.", "PBEsol+U single point, 2 runs (20 atoms, spin-polarised): 12 s (32 k-points) and 23 s (108 k-points) on 4 vCPUs (AMD EPYC).", "PBEsol+U relaxation (20 atoms, 32 k-points, spin-polarised, 6 steps): 12 s on 16 vCPUs (AMD EPYC).", "PBEsol+U single point with band energies, 2 runs (20 atoms, 108 k-points, spin-polarised): 13 s (bands at 32 k-points) and 20 s (bands at 40 k-points) on 16 vCPUs (AMD EPYC).", "PBEsol+U DFPT permittivity and Born charges with their ground state (20 atoms, 32 k-points, further k-points of its own for the field's response, spin-polarised): 41 s on 16 vCPUs (AMD EPYC).", "phono3py and FourPhonon, phonon Boltzmann transport with three-phonon scattering and randomly sampled four-phonon processes, after a fit of force constants to given forces (20 atoms, 441 three-phonon q-points): 7.8 min on 16 vCPUs (AMD EPYC).", "Together these used 12 vCPU-hours."]}}